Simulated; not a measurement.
{"fragment": "CH3CH2OH", "formula": "C2H6O", "covered_by": "CO*, 8 in the cell, or 7.8 a nm²", "face": "Ir(111)", "about": "Part of a network of reactions for the thermal atomic layer deposition of Ir on itself. The slab was cut from the crystal at rev-vdW-DF2's lattice (a = 3.859 Å), and is 11.1 Å thick, with its lowest 67% of atoms held. In rev-vdW-DF2's tests of this slab with Cl, CO and an adatom, a finer k-mesh than the energies' moved an energy of adsorption by up to 0.02 eV (1.0%), a wider cell (where the site was the same) by 0.05 eV (2.3%), and more held layers by 0.06 eV (2.9%), where the percentages are of those energies' mean size.", "method": "Plane-wave PAW DFT in our DFT code. rev-vdW-DF2 made the structures and vibrations, from starts that learned potentials proposed, and r²SCAN+rVV10, optB88-vdW and RPBE are single points on those structures. optB88-vdW is close kin to rev-vdW-DF2, so their agreement shows little. RPBE has no dispersion, so it binds large fragments too weakly, to the slab and to each other. A star marks what is adsorbed. Energies are electronic, with no zero-point energy unless they say so. PET-MAD ran with D3 dispersion. The slab is Ir96, with its lowest 64 atoms held, in a cell of 1.03 nm² by 30 Å, with a dipole correction. Its k-mesh is 2×2 shifted for structures and 3×3 shifted for energies, which are extrapolated from a Gaussian smearing of 0.2 eV. Each energy had a search for lower electronic states. rev-vdW-DF2's also tested for a magnet, and the other methods have spin only where it found one. In a bond or a structure the slab's atoms are marked (s) and the layer's (l), and z is from the slab's highest atom under the layer alone. Atoms count as bonded within 1.22 times the sum of their covalent radii plus 0.1 Å, and hollows of different stacking aren't told apart. Wavenumbers are with the slab held still, so by the reduced mass the stretch of a bond to one of its atoms is too low, by up to about half where that atom is much the lighter. The layer is held still too, so the stretch of a heavy atom's bond to one of its light atoms can be several times too low. The layer's copies are spectators, and whatever the equation names is added to them. Every structure has that same count, which stay whole on the slab but are arranged anew, and its energy is taken against the layer alone, as its own search arranged it, which needn't be the lowest way. What is added can squeeze the spectators into the rest of a small cell, which can cost more than on a wide face at this coverage. Only a metal atom that is added, bare or in a complex, may bond to spectators, and not if one of its ligands is their like. Any other bond to one counts as another species, and so as another step. Whether such a layer would form, or last at a process's temperature, isn't tested here.", "the_layer_alone_in_rev-vdW-DF2": {"copies_by_their_bonds": {"C to 1 Ir": 8}}, "known_errors": ["Against 9 binding energies of H, O and small molecules on Ru, Rh and Ir, derived from measurements, the mean absolute error was 0.33 eV (29% of the mean size) in rev-vdW-DF2, 0.49 (43%) in r²SCAN+rVV10, 0.33 (29%) in optB88-vdW and 0.29 (25%) in RPBE. In rev-vdW-DF2, all of them were too strong. RPBE's error is mostly that of NH₃ and two alkanes, which it binds too weakly or not at all. In rev-vdW-DF2, 7 differences between them of over 0.2 eV (0.61 on average) were 25% off, and 100% had the right sign. So rev-vdW-DF2 missed our pass mark (0.2 eV and 25%, with differences under 50% off and 85% right in sign). Trends between faces are barely tested. No measured case had a halogen, a precursor or a large ligand, or was on Mo or a compound.", "That check is of clean faces. Among spectators only two values were checked, water's binding among O on Ru and CO's barrier to burning among O on Rh (with 0.44 of a layer, against the measured 0.5), and the mean absolute error was 0.18 eV (20% of the mean size) in rev-vdW-DF2, 0.33 (37%) in r²SCAN+rVV10, 0.18 (21%) in optB88-vdW and 0.27 (30%) in RPBE. These are too few for a pass.", "A lower arrangement may exist. A fragment that is no step's reactant has seldom had such a start.", "Of 161 random states and tops on covered faces, a search twice as long from another seed found one lower by over 0.1 eV for 29 (18%), by 1.12 eV at most, and only a higher one for 25. It found one for 1 of the 2 that had none.", "In 14 random cases with no spin in the narrower cells, VASP's r²SCAN+rVV10 gave the saddles' heights over their two ends within 0.008 eV of this program's on average (1.0% of their mean size), and 0.04 eV at worst."], "search": "The learned potential PET-MAD relaxed 72 starts, and then 32 changes to the lowest. Another learned potential relaxed the lowest again. DFT relaxed 3 of the proposed structures.", "reaction": "CH3CH2OH(g) → CH3CH2OH*", "its_energy_eV": {"covered": {"rev-vdW-DF2": -0.55, "r²SCAN+rVV10": -0.81, "optB88-vdW": -0.64, "RPBE": 0.66, "range": "1.47 eV, 221% of their mean size (0.26 eV without RPBE)", "signs": "differ, but only by RPBE's"}, "clean": {"rev-vdW-DF2": -0.79, "r²SCAN+rVV10": -1.0, "optB88-vdW": -0.83, "RPBE": 0.04}}, "rise_from_the_clean_face_eV": {"rev-vdW-DF2": 0.23, "r²SCAN+rVV10": 0.19, "optB88-vdW": 0.19, "RPBE": 0.62, "range": "0.43 eV, 140% of their mean size (0.04 eV without RPBE)", "signs": "agree"}, "in_rev-vdW-DF2": {"bonded": "O to 1 Ir", "bonded_on_the_clean_face": "O to 1 Ir", "bonds_to_the_slab_Å": {"O8–Ir(s)": [2.27]}, "own_bonds_Å": {"C1–H2": 1.1, "C1–H3": 1.1, "C1–H4": 1.1, "C1–C5": 1.51, "C5–H6": 1.11, "C5–H7": 1.1, "C5–O8": 1.46, "O8–H9": 0.98}, "bader_charge_e": 0.13, "bader_charges_e": {"C1": 0.03, "H2": 0.01, "H3": 0.04, "H4": 0.03, "C5": 0.42, "H6": 0.01, "H7": 0.04, "O8": -1.02, "H9": 0.56}, "work_function_eV": {"the_layer_alone": 6.23, "with_it": 5.57}, "wavenumbers_cm-1": "59 78 136 161 177 207 269 457 490 802 841 985 1039 1106 1224 1278 1344 1367 1431 1436 1451 2873 2944 3008 3031 3039 3557", "to_the_nearest_spectators_Å": ["H9–C(l) 2.30", "H7–O(l) 2.61", "H6–C(l) 2.88"], "structure_Å": "C1 0.00 0.00 4.25; H2 0.10 -1.10 4.24; H3 0.84 0.40 4.83; H4 -0.94 0.28 4.76; C5 0.05 0.57 2.85; H6 0.98 0.29 2.32; H7 -0.05 1.66 2.84; O8 -1.09 0.07 2.08; H9 -1.12 -0.90 2.20; Ir(s) -1.20 0.21 -0.19; C(l) -2.59 -2.63 1.78; O(l) 2.29 2.82 2.94; C(l) 2.97 -1.72 1.80"}, "run_times": ["a search for a fragment's layers with the learned potential PET-MAD (136 atoms): 3,047 s on 16 vCPUs (AMD EPYC).", "anneals by molecular dynamics, and relaxations with a learned potential, and not DFT (112 atoms): 83 s on one shared H100.", "relaxations with a learned potential, and not DFT, 2 runs (112 to 121 atoms): 1 to 2 s each on one shared H100.", "rev-vdW-DF2 relaxation of a slab in our DFT code, 8 runs (112 to 121 atoms): 79 to 408 s each on 16 vCPUs (AMD EPYC, Intel Xeon).", "rev-vdW-DF2 single point on a slab in our DFT code, with a search for lower electronic states, 4 runs (112 to 121 atoms): 76 to 1,524 s each on 16 vCPUs (AMD EPYC, Intel Xeon).", "a search for a fragment's poses with the learned potential PET-MAD (105 atoms): 680 s on 16 vCPUs (AMD EPYC).", "a search for a fragment's poses among spectators with the learned potential PET-MAD (121 atoms): 579 s on 16 vCPUs (Intel Xeon).", "r²SCAN+rVV10 single point on a slab in our DFT code, with a search for lower electronic states, 2 runs (112 to 121 atoms): 306 to 474 s each on 16 vCPUs (AMD EPYC, Intel Xeon).", "optB88-vdW single point on a slab in our DFT code, with a search for lower electronic states, 2 runs (112 to 121 atoms): 125 to 130 s each on 16 vCPUs (Intel Xeon).", "RPBE single point on a slab in our DFT code, with a search for lower electronic states, 2 runs (112 to 121 atoms): 60 to 97 s each on 16 vCPUs (AMD EPYC, Intel Xeon).", "rev-vdW-DF2 force constants of an adsorbate by finite differences in our DFT code, 2 runs (121 atoms): 773 to 982 s each on 16 vCPUs (AMD EPYC)."]}